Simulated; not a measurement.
{"formula": "YMnO3", "space_group": "P6_3cm", "property": "relaxed structure and ground state", "method": {"name": "r²SCAN+D3", "program": "dft", "in_general": "The crystal is relaxed with density functional theory in a plane-wave PAW code, using r²SCAN+D3, with spin. That is r²SCAN, a meta-GGA functional, with the D3(BJ) correction for dispersion forces. DFT starts from a learned potential's guess (PET-MAD or PET-OMat) where that lies near the starting structure, and from the starting structure too where the guess goes far. A few collinear magnetic orders are tried wherever a moment survives, and the relaxation keeps the starting symmetry unless such an order lowers it. All this is at 0 K, for perfectly ordered crystals, without zero-point energy, spin–orbit coupling or a Hubbard U. D3 adds an attraction between pairs of atoms, whose strength goes by their elements and their numbers of neighbours. It is used with Becke–Johnson damping and without its three-body term. D4 has one, but its pair terms differ too, since they depend on charges and have other fitted numbers. In the binding between layers, chains or molecules, that difference outweighed the triples in about half of 38 crystals that we compared. For some elements the pairs' strength can change abruptly with the number of neighbours, which put steps of up to 75 meV per atom in the energies of their measured crystals as we scaled the cells. Such steps turned up with Cr, Mn, Fe, Co, Ni, Ge, Mo, Tc, Ru, Pd, In, Sn, W, Re, Tl and Pb, though seldom with some of them."}, "notes": ["The dispersion term of r²SCAN+D3 can change abruptly with an atom's number of neighbours. As we scaled measured crystals' cells, this put steps of up to 75 meV per atom in the energies of some with Mn. We didn't check this crystal or its elements' references for such a step. One could make its cell and energy wrong."], "values": {"volume_Å3_per_atom": 12.26, "density_g_per_cm3": 5.2, "formation_energy_eV_per_atom": -3.071, "band_gap_eV": 1.0, "least_direct_gap_eV": 1.0, "magnetic_order": "ferrimagnetic", "net_spin_moment_μB_per_formula_unit": 1.33, "largest_atomic_spin_moment_μB": 3.17}, "structure": {"cell": {"a": 6.097, "c": 11.428}, "sites": [["Y", "2a", 0, 0, 0], ["Y", "4b", "1/3", "2/3", 0.0453], ["Mn", "6c", 0.3339, 0, 0.2763], ["O", "2a", 0, 0, 0.2988], ["O", "4b", "1/3", "2/3", 0.2577], ["O", "6c", 0.3057, 0, 0.1136], ["O", "6c", 0.3604, 0, 0.4387]], "relaxed_in": "r²SCAN+D3", "starting_structure": "a measured one from the Crystallography Open Database", "before_relaxation": {"space_group": "P6_3cm", "cell": {"a": 6.139, "c": 11.407}, "sites": [["Y", "2a", 0, 0, 0], ["Y", "4b", "1/3", "2/3", 0.0408], ["Mn", "6c", 0.3352, 0, 0.2743], ["O", "2a", 0, 0, 0.2961], ["O", "4b", "1/3", "2/3", 0.2557], ["O", "6c", 0.3083, 0, 0.1116], ["O", "6c", 0.3587, 0, 0.4371]]}}, "measured": ["Measured at 293 K: a = 6.139 Å and c = 11.407 Å (Acta Crystallographica C, 2001; COD 2011820). The relaxed volume is 1.2% smaller. In the measured cell, the relaxed fractional coordinates put every atom within 0.03 Å of its measured place."], "notes_on_the_results": {"notes": ["Relaxed YMnO₃: space group P6_3cm, 30 atoms in the primitive cell, 12.26 Å³ per atom, 5.20 g/cm³", "Neighbours: Y1 and Y2 have 7 O at 2.26 to 2.43 Å. Mn has 5 O at 1.86 to 2.05 Å [MnO₅ trigonal bipyramid]. O1 and O2 have 3 Mn at 2.04 to 2.05 Å and 1 Y at 2.30 to 2.43 Å. O3 and O4 have 1 Mn at 1.86 to 1.87 Å and 3 Y at 2.26 to 2.31 Å. The shortest Y–Mn distance is 3.27 Å, Mn–Mn 3.52 Å and Y–Y 3.52 Å.", "Formation energy: −3.071 eV per atom, from hcp Y (space group P6_3/mmc, ferromagnetic in r²SCAN+D3, unlike the real metal; the moments lower it by about 40 meV per atom), antiferromagnetic δ-Mn (space group Im-3m, not its usual form) and O₂ molecules.", "Magnetism: undecided, since the lowest states are too close to rank with confidence. One has opposed spins and no net moment, and the results here are for another, which is ferrimagnetic, with a net moment of 1.33 μB per formula unit (μ₀M = 0.253 T). Spins are opposed in 2/3 of the Mn–Mn pairs at 3.52 Å. The moments within atomic spheres, whose radii are about 0.4 of each atom's shortest bond and so grow with it, are Mn 3.17 and −3.10 μB.", "This is the lowest state found from 13 collinear starts. On the structure relaxed from parallel spins, rougher runs with fewer k-points give the states these energies in meV per Mn, by the share of Mn–Mn pairs that are opposed: this order (2/3 at 3.54 Å and 4/9 at 6.06 Å), −40; 2/3 at 3.54 Å and 5/9 at 6.06 Å, −40; 2/3 at 3.54 Å and 2/3 at 6.06 Å, −38; 4/9 at 3.54 Å and 2/9 at 6.06 Å, −23; parallel, 0. With each relaxed and with the full k-points, this state lies 43 meV per Mn below parallel spins. The list leaves out further states, from −23 up. In the list, the state at 0 is a metal.", "Band gap (r²SCAN+D3): 1.00 eV, direct, at Γ. Both edges belong to the majority spin."], "on_the_method": {"caveats": ["Its ground state is ferrimagnetic by opposed spins, unequal in size or number, on sites that are all alike in the starting structure."]}}, "run_times": {"this_calculation": ["r²SCAN+D3 single point (30 atoms, 32 k-points, spin-polarised): 38 s on 4 vCPUs (AMD EPYC).", "r²SCAN+D3 single point, 20 runs (spin-polarised): from 9 s (30 atoms, 75 k-points, light settings) to 2.2 min (60 atoms, 72 k-points) on 16 vCPUs, summing to 19 min.", "r²SCAN+D3 relaxation, 4 runs (spin-polarised): from 41 s (30 atoms, 75 k-points, 5 steps) to 2.1 min (60 atoms, 24 k-points, 6 steps) on 16 vCPUs, summing to 4.5 min.", "r²SCAN+D3 single point with band energies, 2 runs (30 atoms, 144 k-points, spin-polarised): 68 s (bands at 14 k-points) and 2.0 min (bands at 107 k-points) on 16 vCPUs.", "s-dftd3, D3 dispersion energies at several volumes (30 atoms): 1 s on 4 vCPUs (AMD EPYC).", "Together these used 7.2 vCPU-hours."]}}